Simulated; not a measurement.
{"formula": "Mn3Al5", "space_group": "I4/mmm", "property": "phonon-limited electrical resistivity", "method": {"name": "Harmonic phonons and their coupling to each spin's electrons by linear response in PBEsol, without spin–orbit coupling, and then the Boltzmann equation with the spins held in the ground state's order, whose result our own script scales to the converged plasma energies", "program": "dft", "known_error": "It leaves out magnons and disorder of the spins, and in our tests it gave 0.24 to 0.79 times the measured resistivities of seven magnets that are ordered at 300 K, and Fe's current a polarisation of 21%, against 77% measured in a film (arXiv:2412.20531)."}, "notes": ["The mesh of phonons stands for a supercell 11 Å wide.", "The resistivity that is given without an axis is the inverse of the conductivity's mean over directions, any mean free path is a mean too, and each plasma energy a root mean square.", "Magnons and disorder of the spins are left out. They add to the resistivity and mix the two spins' currents, the more so the nearer the ordering temperature is, which isn't calculated here.", "A magnet's phonons are interpolated plainly, with no correction from the mesh for the Fermi surface, which can put λ a fifth or more off.", "These numbers are for spins that are held in order, which can itself make directions differ. If the real crystal orders only below 300 K, or not at all, then at 300 K its current isn't polarised, and any disordered moments may scatter more than the phonons do.", "It's in PBEsol since we don't run r²SCAN's linear response on magnets.", "The remaining notes are on the crystal's structure and ground state.", "A non-collinear magnetic order, of which none was calculated, may be lower.", "r²SCAN can give a metal moments that are too large, or that the real one lacks, and can choose the wrong order.", "r²SCAN's large moments on Mn made several metals' volumes over 5% too large in our tests."], "caution": "Some of these results are doubtful; see the notes after them.", "values": {"resistivity_300K_microohm_cm": 22, "resistivity_by_axis_300K_microohm_cm": {"a": 28, "c": 16}, "current_weighted_mean_free_path_300K_nm": 13, "currents_spin_polarisation_towards_the_majority_percent": 20, "largest_size_of_that_polarisation_along_any_direction_percent": 43, "carriers_by_spin": {"majority": {"plasma_energy_eV": 1.8, "states_at_fermi_level_per_eV_per_atom": 0.11, "electron_phonon_coupling_lambda": 0.11, "transport_electron_phonon_coupling": 0.11}, "minority": {"plasma_energy_eV": 2.2, "states_at_fermi_level_per_eV_per_atom": 0.2, "electron_phonon_coupling_lambda": 0.24, "transport_electron_phonon_coupling": 0.24}}}, "structure": {"cell": {"a": 3.879, "c": 14.979}, "sites": [["Mn", "2a", 0, 0, 0], ["Mn", "4e", 0, 0, 0.2495], ["Al", "2b", 0, 0, 0.5], ["Al", "8g", 0, 0.5, 0.1312]], "relaxed_in": "r²SCAN", "starting_structure": "a calculated one from the Alexandria database"}, "ground_state": {"method": "r²SCAN", "program": "dft", "energy_above_hull_meV_per_atom": 0, "magnetic_order": "ferrimagnetic"}, "notes_on_the_results": {"notes": ["The values aren't for the structure given, but for the one to which it relaxes again in PBEsol, where its volume is 5.1% smaller. The moments within its atoms' spheres are 30% below the ground state's, and its net moment is 2.12 μB per formula unit, against the ground state's 2.79.", "The current is shared between the spins by Ziman's formula, as if only phonons scattered, and no collision flipped a spin. Its polarisation is then +20% in the mean over directions, and runs from −2% to +43% with the direction.", "Any mean free path isn't scaled to the converged plasma energies, and its convergence wasn't checked. With an eighth of the points on the mesh for the Fermi surface, the resistivity differs by up to 3%. For any spin that carries much of the current, the full mesh's density of states is within 3% of the converged one. The phonons' own mesh wasn't refined. The phonons were calculated directly at none of the wavevectors that would double the primitive cell, so an instability there could be missed.", "The remaining notes are on the crystal's structure and ground state.", "Against the structure on which the magnetic orders were first compared, the lowest one's relaxation strains the crystal by up to 2.1% and shifts atoms by up to 0.06 Å."]}, "run_times": {"this_property": ["PBEsol single point, 2 runs (8 atoms, spin-polarised): 5 s (72 k-points) and 18 s (800 k-points) on 4 vCPUs (Intel Xeon).", "PBEsol relaxation (8 atoms, 400 k-points, spin-polarised, 6 steps): 15 s on 4 vCPUs (Intel Xeon).", "PBEsol DFPT electron–phonon coupling with its ground state and Boltzmann resistivity (8 atoms, 9×9×9 k-mesh, 3×3×3 q-mesh, 22×22×22 fine k- and q-mesh, spin-polarised): 58 min on 60 vCPUs (Intel Xeon).", "Together these used 58 vCPU-hours."]}}